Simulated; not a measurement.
{"formula": "K2AgIn3Se6", "space_group": "C2/c", "property": "relaxed structure and ground state", "method": {"name": "r²SCAN0", "program": "dft", "in_general": "The crystal is relaxed with density functional theory in a plane-wave PAW code, using r²SCAN0, a hybrid of r²SCAN with a quarter of exact exchange, with spin. DFT starts from a learned potential's guess (PET-MAD or PET-OMat) where that lies near the starting structure, and from the starting structure too where the guess goes far. A few collinear magnetic orders are tried wherever a moment survives, and the relaxation keeps the starting symmetry unless such an order lowers it. All this is at 0 K, for perfectly ordered crystals, without zero-point energy, spin–orbit coupling, a Hubbard U or long-range dispersion forces. Here r²SCAN relaxes each crystal first and searches its magnetic orders. r²SCAN0 then relaxes it again on a coarser k-mesh, and its energy is corrected to the usual mesh by the change that r²SCAN shows between the two. In HSE06, where we tested it, that leaves an error of about 2 meV per atom in an insulator, and up to 20 in a metal. Where both functionals give a crystal no moments and a gap of over 0.15 eV, and r²SCAN shows that the coarser mesh displaces its structure, that is corrected in the same way.", "caveats": ["r²SCAN0 is meant for wide gaps. In our tests, those that it put under 5 eV were 0.8 eV too wide on average."]}, "structure": {"cell": {"a": 11.773, "b": 11.748, "c": 21.325, "beta": 98.19}, "sites": [["K", "8f", 0.0681, 0.1763, 0.0838], ["K", "8f", 0.1529, 0.452, 0.4161], ["Ag", "4e", 0, 0.064, 0.25], ["Ag", "4e", 0, 0.566, 0.25], ["In", "8f", 0.0357, 0.1845, 0.8896], ["In", "8f", 0.2136, 0.4359, 0.6115], ["In", "8f", 0.2455, 0.1856, 0.75], ["Se", "8f", 0.0474, 0.3337, 0.5398], ["Se", "8f", 0.1035, 0.4268, 0.1752], ["Se", "8f", 0.1164, 0.0558, 0.6739], ["Se", "8f", 0.143, 0.2018, 0.3252], ["Se", "8f", 0.1568, 0.0366, 0.9605], ["Se", "8f", 0.1551, 0.3141, 0.8264]], "relaxed_in": "r²SCAN0", "starting_structure": "a calculated one from the Materials Project", "before_relaxation": {"space_group": "C2/c", "cell": {"a": 11.748, "b": 11.724, "c": 21.384, "beta": 98.1}, "sites": [["K", "8f", 0.0699, 0.1773, 0.0831], ["K", "8f", 0.1549, 0.4498, 0.4168], ["Ag", "4e", 0, 0.0625, 0.25], ["Ag", "4e", 0, 0.5653, 0.25], ["In", "8f", 0.0351, 0.1862, 0.8886], ["In", "8f", 0.2146, 0.4369, 0.6117], ["In", "8f", 0.2471, 0.186, 0.75], ["Se", "8f", 0.0483, 0.334, 0.5393], ["Se", "8f", 0.1006, 0.4261, 0.1748], ["Se", "8f", 0.1171, 0.0544, 0.6744], ["Se", "8f", 0.1397, 0.201, 0.3254], ["Se", "8f", 0.1564, 0.0385, 0.9609], ["Se", "8f", 0.1556, 0.3175, 0.8257]]}}, "values": {"volume_Å3_per_atom": 30.41, "density_g_per_cm3": 4.57, "formation_energy_eV_per_atom": -1.02, "band_gap_eV": 3.05, "least_direct_gap_eV": 3.05, "magnetic_order": "none"}, "notes_on_the_results": {"notes": ["Relaxed K₂AgIn₃Se₆: space group C2/c, 48 atoms in the primitive cell, 30.41 Å³ per atom, 4.57 g/cm³", "Neighbours: K1 and K2 have 7 Se at 3.34 to 3.67 Å. Ag1 and Ag2 have 4 Se at 2.67 to 2.69 Å [AgSe₄ tetrahedron, angles 105 to 116°]. In1, In2 and In3 have 4 Se at 2.56 to 2.60 Å [InSe₄ tetrahedron, angles 101 to 119°]. Se1 and Se5 have 2 In at 2.59 to 2.60 Å (106 to 107° apart) and 3 K at 3.35 to 3.67 Å. Se2, Se3, Se4 and Se6 have 2 In at 2.56 to 2.58 Å, 1 Ag at 2.67 to 2.69 Å and 2 K at 3.34 to 3.54 Å. The shortest K–Ag distance is 3.97 Å.", "Formation energy: −1.020 eV per atom, from bcc K (space group Im-3m), fcc Ag (space group Fm-3m), tetragonal In (space group I4/mmm) and trigonal Se (space group P3_121).", "Magnetism: no moments.", "r²SCAN had relaxed the crystal to 30.67 Å³ per atom.", "Band gap (r²SCAN0): 3.05 eV, direct, at Γ. On this structure r²SCAN's gap is 1.64 eV, and direct. r²SCAN0 is meant for wide gaps. In our tests, those that it put under 5 eV were 0.8 eV too wide on average."]}, "run_times": {"this_calculation": ["The learned potential PET-MAD, first guess at the structure, which DFT may not use (48 atoms): 10 s on 4 vCPUs (AMD EPYC).", "r²SCAN single point, 3 runs (48 atoms): from 24 s (36 k-points) to 67 s (9 k-points, spin-polarised) on 16 vCPUs, summing to 2.2 min.", "r²SCAN single point (48 atoms, 4 k-points): 33 s on 4 vCPUs (Intel Xeon).", "r²SCAN relaxation (48 atoms, 9 k-points, 5 steps): 18 s on 16 vCPUs (AMD EPYC).", "r²SCAN0 relaxation (48 atoms, 4 k-points, 6 steps): 2.8 min on 32 vCPUs (Intel Xeon).", "r²SCAN single point with band energies, 2 runs (48 atoms, 9 k-points): 13 s (bands at 5 k-points) and 52 s (bands at 40 k-points) on 16 vCPUs (AMD EPYC).", "r²SCAN0 single point (48 atoms, 4 k-points): 33 s on 32 vCPUs (AMD EPYC).", "Together these used 2.8 vCPU-hours."]}}